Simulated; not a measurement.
{"molecule": "TaI", "what": "How tantalum monoiodide ionises, takes up an electron and breaks into ions, in the gas", "formula": "ITa", "about": "Each species is calculated as one molecule in vacuum, in its lowest form found. Molecules are chosen to fill series, and some have never been made.", "series": ["The ions of MI, in the gas", "The ions of TaX, in the gas", "The ions of TaOₙI, in the gas", "The ions of TaClₙI, in the gas", "The ions of TaIₙ, in the gas", "Ions by the loss of I from MI, in the gas", "Ions by the loss of X from TaX, in the gas", "Ions by the loss of I from TaOₙI, in the gas", "Ions by the loss of I from TaClₙI, in the gas", "Ions by the loss of I from TaIₙ, in the gas"], "method": {"program": "PySCF 2.15.1, with density fitting. Our own code converges most of its orbitals, by direct minimisation, moves the atoms, and does some of its sums in a faster order.", "structures": "Relaxed in ωB97X-D3(BJ) and def2-TZVP (def2-SVP on C and H past 12 atoms), with core potentials beyond Kr, and with diffuse s and p functions for an anion. Differences of its forces gave the harmonic vibrations. Hirshfeld's charges and spins rest on spherical, spin-restricted Hartree–Fock atoms in their ground configurations, with fractional fillings.", "search": "A neutral's shapes, conformers and spins were searched with the learned potential OrbMol-v2, and then with DFT. Each ion was relaxed in its likely spins, first in def2-SVP, from the neutral's structure, from forms that the potential proposed and, with up to 8 atoms, from stretched and bent ones. It's the lowest form that any start reached, even if its bonds changed. Other isomers weren't searched for, and may lie lower.", "energies": "Differences of single points on those structures, with all electrons and scalar relativity (X2C), in x2c-TZVPPall with diffuse s, p and d functions (on H, x2c-TZVPall with a diffuse s). Each electronic state is the lowest found in ωB97X-D3(BJ), and the other methods start from it. Open shells are unrestricted, and so is a singlet where that was found to lower it. The main method is ωB97M-V, whose VV10 term is added after convergence, and B2GP-PLYP is a double hybrid. Each species has the spin that is lowest in ωB97M-V, unless all three other functionals put another lower. PBE0, and r²SCAN more so, tend to spread a hole or an extra electron too widely, which makes such ions too stable. An anion counts only if it holds its electron, in ωB97M-V and at its own structure, since the energy of one that doesn't depends on the basis.", "CCSD(T)": "On BHandHLYP's determinant of the same state, in x2c-QZVPPall with diffuse s to f functions (on H, x2c-TZVPPall with diffuse s and p). The empty orbitals are cut to the natural ones with fillings over about 10⁻⁴, and MP2 adds the rest. The valence is correlated, with the outer core of groups 1 to 12 and the filled d shell of groups 13 and 14. It isn't extrapolated to a complete basis.", "shared_terms": "Every method's value includes the same spin–orbit shift, from two-component X2C with Boettger's screening, in a split-valence basis, with 30% exact and 70% non-collinear Slater exchange, whose spin part is scaled where a transition metal's spin would otherwise change. In tests that scaling itself lowered a state by up to 0.14 eV (2% of an ionisation energy), and which states had it isn't recorded. The shift can also miss much of a degenerate level's lowering, which matters most in small radicals of heavy metals. Adiabatic values and thresholds are for 0 K, with the same unscaled zero-point energies. Vertical ones have none. An affinity is positive where the anion lies below the neutral.", "neutrals_whose_search_was_refined_in_PBE0-D3(BJ)_in_dft": ["TaI"]}, "checks_against_measurements": ["On 24 measured vertical ionisation energies of transition metals' compounds (d⁰ and d¹⁰ halides and oxides, metallocenes and two carbonyls), ωB97M-V is off by a mean of 0.22 eV (2.3%), which passes the limit of 5% that was set beforehand, as do its trends. It had no case like this one, so this counts as unchecked.", "On 23 measured adiabatic ionisation energies of transition metals' compounds (small oxides, carbonyls, Cp compounds and three monofluorides), ωB97M-V is off by a mean of 0.22 eV (2.9%), which passes the limit of 5% that was set beforehand, as do its trends. It had no case like this one, so this counts as unchecked.", "On 36 measured adiabatic electron affinities of transition metals' compounds (mostly oxides and carbonyls, with only two halides), ωB97M-V is off by a mean of 0.20 eV (9.8%), which passes the limit of 12% that was set beforehand, as do its trends. It had no case like this one, so this counts as unchecked.", "On 14 measured vertical detachment energies (two thirds of them of metal halides' closed-shell anions), ωB97M-V is off by a mean of 0.13 eV (2.7%), but that is too few to judge. It gave no value for 1 more. Its mean signed error is -2.0%, and its largest is 0.22 eV. Its differences between related molecules are 17% off, and 5 of the 5 that are clearly not zero have the right sign. The other methods' mean errors are PBE0-D3(BJ) 11.1% on 14, r²SCAN-D4 15.0% on 14, B2GP-PLYP-D3(BJ) 5.4% on 14, CCSD(T) 1.2% on 14.", "On 16 measured thresholds of dissociative ionisation (of halomethanes, three hydrides and three carbonyls), ωB97M-V is off by a mean of 0.25 eV (2.1%), which passes the limit of 3% that was set beforehand, as do its trends. It had no case like this one, so this counts as unchecked.", "Vertical affinities and the other thresholds have no check of their own."], "check_of_the_search": "120 of these molecules, of up to 25 atoms, were drawn at random and calculated again from other starts, with twice the search. Of 63 main-group ones, 59 kept their ionisation energies and adiabatic affinity within 0.05 eV (about 0.5% of an ionisation energy), and in 1 a value changed by over 0.2 eV or only one search found the ion. Of 57 with a transition metal, 54 kept their ionisation energies and adiabatic affinity within 0.05 eV (about 0.5% of an ionisation energy), and in none a value changed by over 0.2 eV or only one search found the ion.", "check_in_a_second_code": "Psi4 1.11 repeated ωB97M-V's single points for 56 small molecules drawn at random, from its own first guess and with no search for the electronic state. Of 99 adiabatic ionisation energies and affinities, 88 agree within 0.02 eV (about 0.2% of an ionisation energy, or 1% of an affinity), and 9 differ by over 0.1 eV. In 8 of those Psi4's total energies are the higher, as they would be if it stopped in a higher state. The median difference is 0.3 meV. ", "doubts": ["One determinant may give only part of the spin–orbit lowering of the free Ta, so thresholds that produce it may be too high.", "One determinant may give only part of the spin–orbit lowering of the free Ta⁺, so thresholds that produce it may be too high.", "One determinant may give only part of the spin–orbit lowering of the free Ta⁻, so thresholds that produce it may be too high.", "ωB97X-D3(BJ)'s bonds from iodine to heavy atoms are often 1 to 2% shorter than PBE0-D3(BJ)'s, and probably too short and stiff. We estimate that this lowers every method's vertical affinity and detachment energy by about 0.05 eV for each iodine, and by up to 0.3 eV (10 to 17%) in SnI4.", "Some of these results are doubtful; see the notes after them."], "ionisation": {"vertical_ionisation_energy": {"eV": {"ωB97M-V": 7.01, "PBE0-D3(BJ)": 7.04, "r²SCAN-D4": 7.0, "B2GP-PLYP-D3(BJ)": 6.87, "CCSD(T)": 6.91}, "agreement": "They agree on its sign, and span 0.17 eV (2% of ωB97M-V's).", "of_which_eV": {"spin–orbit": 0.02}}, "adiabatic_ionisation_energy": {"eV": {"ωB97M-V": 6.95, "PBE0-D3(BJ)": 6.97, "r²SCAN-D4": 6.95, "B2GP-PLYP-D3(BJ)": 6.81, "CCSD(T)": 6.86}, "agreement": "They agree on its sign, and span 0.16 eV (2% of ωB97M-V's).", "of_which_eV": {"zero-point": 0.0, "spin–orbit": 0.04}}, "the_ion's_relaxation_from_the_neutral's_structure_in_ωB97M-V_eV": -0.09, "the_orbital_that_is_emptied_in_ωB97M-V": {"percent_on": {"Ta 5d": 82, "I 5p": 12, "beyond the free atoms' filled and partly filled shells": 6}, "rms_radius_Å": 1.6, "without_that_electron_it_is_a": "quartet"}}, "attachment": {"vertical_electron_affinity": {"eV": {"ωB97M-V": 1.79, "PBE0-D3(BJ)": 1.47, "r²SCAN-D4": 1.39, "B2GP-PLYP-D3(BJ)": 1.68, "CCSD(T)": 1.77}, "agreement": "They agree on its sign, and span 0.40 eV (22% of ωB97M-V's).", "of_which_eV": {"spin–orbit": 0.22}}, "adiabatic_electron_affinity": {"eV": {"ωB97M-V": 1.93, "PBE0-D3(BJ)": 1.57, "r²SCAN-D4": 1.5, "B2GP-PLYP-D3(BJ)": 1.8, "CCSD(T)": 1.9}, "agreement": "They agree on its sign, and span 0.43 eV (22% of ωB97M-V's).", "of_which_eV": {"zero-point": 0.0, "spin–orbit": 0.21}}, "anion's_vertical_detachment_energy": {"eV": {"ωB97M-V": 1.96, "PBE0-D3(BJ)": 1.62, "r²SCAN-D4": 1.59, "B2GP-PLYP-D3(BJ)": 1.86, "CCSD(T)": 1.99}, "agreement": "They agree on its sign, and span 0.40 eV (20% of ωB97M-V's).", "of_which_eV": {"spin–orbit": 0.2}}, "the_ion's_relaxation_from_the_neutral's_structure_in_ωB97M-V_eV": -0.14, "the_extra_electron's_orbital_in_the_relaxed_anion_in_ωB97M-V": {"percent_on": {"Ta 6s": 79, "Ta 5d": 8, "I 5p": 5, "beyond the free atoms' filled and partly filled shells": 7}, "rms_radius_Å": 2.3, "without_that_electron_it_is_a": "quintet"}}, "breaking": {"a_threshold_is": "The least energy that an electron has to bring, for two parts at rest in their lowest forms. An ion can appear later than that, since no barrier or rate of breaking is calculated, and attachment happens only at the molecule's resonances, which aren't calculated either. A negative threshold means that the step gives out energy. To break a bond into neutrals or an ion pair, an electron usually has to excite the molecule first, which can take several eV more than the energy given. Only the breaks that are listed were calculated, and another, such as one within a ligand or the loss of H2 or HX, may need less.", "breaks": [{"parts": [{"species": "Ta", "name": "tantalum atom", "spins": {"Ta": "quartet", "Ta⁺": "quintet", "Ta⁻": "quintet"}, "in_ωB97M-V_eV": {"adiabatic ionisation energy": 7.71, "adiabatic electron affinity": -0.22}}, {"species": "I", "name": "iodine atom", "spins": {"I": "doublet", "I⁺": "triplet", "I⁻": "singlet"}, "in_ωB97M-V_eV": {"adiabatic ionisation energy": 10.32, "adiabatic electron affinity": 2.92}}], "thresholds": [{"bond dissociation energy at 0 K": "TaI → Ta + I", "eV": {"ωB97M-V": 2.17, "PBE0-D3(BJ)": 2.79, "r²SCAN-D4": 2.95, "B2GP-PLYP-D3(BJ)": 2.49, "CCSD(T)": 2.29}, "agreement": "They agree on its sign, and span 0.78 eV (36% of ωB97M-V's).", "of_which_eV": {"zero-point": -0.01, "spin–orbit": -0.57}}, {"dissociative ionisation": "e⁻ + TaI → Ta⁺ + I + 2 e⁻", "eV": {"ωB97M-V": 9.89, "PBE0-D3(BJ)": 10.19, "r²SCAN-D4": 10.2, "B2GP-PLYP-D3(BJ)": 10.11, "CCSD(T)": 9.92}, "agreement": "They agree on its sign, and span 0.31 eV (3% of ωB97M-V's).", "of_which_eV": {"zero-point": -0.01, "spin–orbit": -0.36}, "dissociation_energy_of_TaI⁺_into_these_in_ωB97M-V_eV": 2.94}, {"dissociative ionisation": "e⁻ + TaI → Ta + I⁺ + 2 e⁻", "eV": {"ωB97M-V": 12.5, "PBE0-D3(BJ)": 13.15, "r²SCAN-D4": 13.33, "B2GP-PLYP-D3(BJ)": 12.76, "CCSD(T)": 12.54}, "agreement": "They agree on its sign, and span 0.83 eV (7% of ωB97M-V's).", "of_which_eV": {"zero-point": -0.01, "spin–orbit": -0.78}, "dissociation_energy_of_TaI⁺_into_these_in_ωB97M-V_eV": 5.55}, {"dissociative attachment": "e⁻ + TaI → Ta⁻ + I", "eV": {"ωB97M-V": 2.4, "PBE0-D3(BJ)": 2.65, "r²SCAN-D4": 2.73, "B2GP-PLYP-D3(BJ)": 2.7, "CCSD(T)": 2.31}, "agreement": "They agree on its sign, and span 0.42 eV (17% of ωB97M-V's).", "of_which_eV": {"zero-point": -0.01, "spin–orbit": -0.26}, "dissociation_energy_of_TaI⁻_into_these_in_ωB97M-V_eV": 4.32}, {"dissociative attachment": "e⁻ + TaI → Ta + I⁻", "eV": {"PBE0-D3(BJ)": -0.18, "r²SCAN-D4": -0.05, "B2GP-PLYP-D3(BJ)": -0.42}, "of_which_eV": {"zero-point": -0.01, "spin–orbit": -0.26}, "dissociation_energy_of_TaI⁻_into_these_in_ωB97M-V_eV": 1.18}, {"ion pair": "e⁻ + TaI → Ta⁺ + I⁻ + e⁻", "eV": {"ωB97M-V": 6.96, "PBE0-D3(BJ)": 7.22, "r²SCAN-D4": 7.2, "B2GP-PLYP-D3(BJ)": 7.19, "CCSD(T)": 6.99}, "agreement": "They agree on its sign, and span 0.26 eV (4% of ωB97M-V's).", "of_which_eV": {"zero-point": -0.01, "spin–orbit": -0.06}}]}], "notes": ["In ωB97M-V the lowest dissociative ionisation here is e⁻ + TaI → Ta⁺ + I + 2 e⁻, at 9.89 eV. It's the lowest in the other methods too.", "In ωB97M-V the lowest dissociative attachment here is e⁻ + TaI → Ta + I⁻, at -0.75 eV. It's the lowest in the other methods too."]}, "structures": [{"species": "TaI", "spin": "quintet", "⟨S²⟩_in_ωB97M-V": 6.01, "spins_relaxed": ["singlet", "triplet", "quintet"], "electronic_energies_of_other_low_spins_over_this_one_eV": {"triplet": {"ωB97M-V": -0.12, "PBE0-D3(BJ)": 0.29, "r²SCAN-D4": 0.12, "B2GP-PLYP-D3(BJ)": 0.01}, "singlet": {"ωB97M-V": 0.19, "PBE0-D3(BJ)": 0.47, "r²SCAN-D4": 0.35, "B2GP-PLYP-D3(BJ)": 0.25, "note": "This is a mixture of spins (⟨S²⟩ is 1.22 in ωB97M-V), so the pure singlet's gap may differ much."}}, "in_ωB97X-D3(BJ)": {"parts": [{"part": "Ta", "count": 1, "Hirshfeld_charge_e": 0.18, "Hirshfeld_spin": 3.87}, {"part": "I", "count": 1, "distances_Å": {"Ta–I": 2.62}, "Hirshfeld_charge_e": -0.18, "Hirshfeld_spin": 0.13}], "zero_point_energy_eV": 0.013, "harmonic_wavenumbers_cm⁻¹": "211", "atoms_Å": "Ta 0.000 0.000 0.000; I -2.603 -0.136 -0.262"}}, {"species": "TaI⁺", "spin": "quartet", "⟨S²⟩_in_ωB97M-V": 3.77, "spins_relaxed": ["doublet", "quartet", "sextet"], "electronic_energies_of_other_low_spins_over_this_one_eV": {"doublet": {"ωB97M-V": 0.24, "PBE0-D3(BJ)": 0.42, "r²SCAN-D4": 0.34, "B2GP-PLYP-D3(BJ)": 0.33, "note": "This is a mixture of spins (⟨S²⟩ is 1.35 in ωB97M-V), so the pure doublet's gap may differ much."}}, "starts_relaxed": {"by DFT": 9}, "in_ωB97X-D3(BJ)": {"parts": [{"part": "Ta", "count": 1, "Hirshfeld_charge_e": 0.81, "Hirshfeld_spin": 2.98}, {"part": "I", "count": 1, "distances_Å": {"Ta–I": 2.495}, "Hirshfeld_charge_e": 0.19, "Hirshfeld_spin": 0.02}], "zero_point_energy_eV": 0.016, "harmonic_wavenumbers_cm⁻¹": "263", "atoms_Å": "Ta 0.000 0.000 0.000; I -2.487 -0.099 -0.169"}}, {"species": "TaI⁻", "spin": "quartet", "⟨S²⟩_in_ωB97M-V": 3.77, "spins_relaxed": ["doublet", "quartet", "sextet"], "starts_relaxed": {"by DFT": 12}, "in_ωB97X-D3(BJ)": {"parts": [{"part": "Ta", "count": 1, "Hirshfeld_charge_e": -0.54, "Hirshfeld_spin": 2.88}, {"part": "I", "count": 1, "distances_Å": {"Ta–I": 2.757}, "Hirshfeld_charge_e": -0.47, "Hirshfeld_spin": 0.12}], "zero_point_energy_eV": 0.01, "harmonic_wavenumbers_cm⁻¹": "154", "atoms_Å": "Ta 0.000 0.000 0.000; I -2.748 -0.109 -0.187"}}], "notes_on_the_results": {"doubts": ["The spin–orbit shift, which is only rough for a transition metal's ions, is 0.78 eV for e⁻ + TaI → Ta + I⁺ + 2 e⁻ (and over 0.1 eV for the anion's vertical detachment energy, the adiabatic electron affinity, the vertical electron affinity and 4 more thresholds).", "The methods disagree on the spin of TaI: the triplet is lower in ωB97M-V, by up to 0.12 eV. The relaxed TaI is taken as the quintet in every method.", "The lowest state of TaI⁻ at the neutral's structure differs from the neutral's by more than one electron's orbital, so a spectrum's first strong band may be another's.", "In PBE0-D3(BJ), TaI at the anion's structure slid away from the electronic state that it started in."]}, "run_times": ["ωB97X-D3(BJ) relaxations of a neutral species, with its vibrations, and its single points in four functionals and with spin–orbit coupling, and its ions at that structure, its Hartree–Fock orbitals and its dipole in small fields, in PySCF, 3 runs (1 to 2 atoms): 43 to 1,204 s each on 4 vCPUs (AMD EPYC).", "CCSD(T) in a quadruple-zeta basis, in PySCF, 9 runs (1 to 2 atoms): 11 to 406 s each on 4 vCPUs (AMD EPYC).", "ωB97X-D3(BJ) relaxations of a cation, with its vibrations, and its single points in four functionals and with spin–orbit coupling, in PySCF, 3 runs (1 to 2 atoms): 61 to 445 s each on 4 vCPUs (AMD EPYC).", "ωB97X-D3(BJ) relaxations of an anion, with its vibrations, and its single points in four functionals and with spin–orbit coupling, in PySCF, 3 runs (1 to 2 atoms): 39 to 806 s each on 4 vCPUs (AMD EPYC)."]}